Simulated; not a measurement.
{"formula": "NaTlTcF6", "space_group": "P-31c", "property": "effective masses", "method": {"name": "r²SCAN without spin–orbit coupling or phonons, as the bare bands' conductivity masses, averaged over each edge's carriers at 300 K", "program": "The DFT code and BoltzTraP2 26.3.1"}, "notes": ["A carrier's mass is the harmonic mean over directions.", "The distance to the next band is the least at one k-point, among the states within 0.1 eV of the edge.", "Spin–orbit coupling on its heavy atoms can change the masses markedly.", "The moments are held in their order, which a real crystal may have lost at 300 K. Another order, even of nearly the same energy, can halve or double a heavy mass.", "Values are capped at 50 mₑ. A heavier mass is only rough, and the interpolation's noise can make it far too light.", "Coordinates of k are in the reciprocal axes of the conventional cell.", "The remaining notes are on the crystal's structure and ground state.", "r²SCAN can choose the wrong magnetic order, or give one to a crystal that really has none."], "caution": "Some of these results are doubtful; see the notes after them.", "structure": {"cell": {"a": 5.737, "c": 11.509}, "sites": [["Na", "2c", "1/3", "2/3", 0.25], ["Tl", "2b", 0, 0, 0], ["Tc", "2d", "2/3", "1/3", 0.25], ["F", "12i", 0.0461, 0.3937, 0.6549]], "relaxed_in": "r²SCAN", "starting_structure": "a calculated one from the Alexandria database"}, "values": {"electron_mass_mₑ": "over 50", "electron_masses_by_direction_mₑ": {"in the ab plane": "over 50", "along c": "over 50"}, "electron_density_of_states_mass_mₑ": 36, "effective_density_of_conduction_states_at_300_K_per_cm3": 5.5e+21, "conduction_bottom_at": "L", "distance_to_the_next_conduction_band_of_its_spin_eV": 0.01, "hole_mass_mₑ": 25, "hole_masses_by_direction_mₑ": {"in the ab plane": 17, "along c": "over 50"}, "hole_density_of_states_mass_mₑ": 19, "effective_density_of_valence_states_at_300_K_per_cm3": 2e+21, "valence_top_at": "near k = (0.66, −0.33, 0.13)", "distance_to_the_next_valence_band_of_its_spin_eV": 0.0}, "ground_state": {"method": "r²SCAN", "program": "dft", "energy_above_hull_meV_per_atom": 25, "magnetic_order": "antiferromagnetic", "kind_of_order_is_decided_in_this_method": false}, "notes_on_the_results": {"notes": ["Electrons, whose edge lies at L: 140 mₑ in the ab plane and 2800 along c, with a harmonic mean of 210. Their density-of-states mass, with all bands and valleys, is 36.3 mₑ. At the edge's own wavevector, the next band of its spin lies 0.04 eV higher. Among the states within 0.1 eV of the edge, that vertical distance falls to about 0.01 eV.", "Holes, whose edge lies at a point near k = (0.66, −0.33, 0.13): 16.7 mₑ in the ab plane and 470 along c, with a harmonic mean of 24.7. Their density-of-states mass, with all bands and valleys, is 18.7 mₑ. At the edge's own wavevector, the next band of its spin lies 0.13 eV lower. Among the states within 0.1 eV of the edge, that vertical distance falls to zero.", "A check of the slopes at some points suggests that the interpolation makes the holes about 10% too light.", "The remaining notes are on the crystal's structure and ground state.", "The magnetic order is undecided, since the lowest states are too close to rank with confidence.", "The gap depends on the order: in r²SCAN and on the same k-points, another state, with a net moment of 3.0 μB per formula unit, has a gap that is 0.17 eV narrower.", "Without a U, the gap in r²SCAN of a compound with moments on an open d shell can be several times too narrow."], "on_the_method": {"known_error": "We have no test on magnets or on bands as narrow as its electrons' and holes', whose masses depend strongly on the functional, and whose real carriers often hop as small polarons."}}, "run_times": {"this_property": ["r²SCAN single point with band energies, 5 runs (18 atoms, 150 k-points, spin-polarised): from 19 s (bands at 1 k-point) to 3.3 min (bands at 320 k-points) on 16 vCPUs (Intel Xeon), summing to 7.5 min.", "BoltzTraP2, band interpolation and Boltzmann transport (18 atoms, 12 bands, 28 irreducible k-points): 7 s on 4 vCPUs (AMD EPYC).", "Together these used 2.0 vCPU-hours."]}}